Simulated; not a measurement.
{"formula": "Cs2HgSe2", "space_group": "Pbam", "property": "relaxed structure and ground state", "method": {"name": "r²SCAN+D3", "program": "dft", "in_general": "The crystal is relaxed with density functional theory in a plane-wave PAW code, using r²SCAN+D3, with spin. That is r²SCAN, a meta-GGA functional, with the D3(BJ) correction for dispersion forces. DFT starts from a learned potential's guess (PET-MAD or PET-OMat) where that lies near the starting structure, and from the starting structure too where the guess goes far. A few collinear magnetic orders are tried wherever a moment survives, and the relaxation keeps the starting symmetry unless such an order lowers it. All this is at 0 K, for perfectly ordered crystals, without zero-point energy, spin–orbit coupling or a Hubbard U. D3 adds an attraction between pairs of atoms, whose strength goes by their elements and their numbers of neighbours. It is used with Becke–Johnson damping and without its three-body term. D4 has one, but its pair terms differ too, since they depend on charges and have other fitted numbers. In the binding between layers, chains or molecules, that difference outweighed the triples in about half of 38 crystals that we compared. For some elements the pairs' strength can change abruptly with the number of neighbours, which put steps of up to 75 meV per atom in the energies of their measured crystals as we scaled the cells. Such steps turned up with Cr, Mn, Fe, Co, Ni, Ge, Mo, Tc, Ru, Pd, In, Sn, W, Re, Tl and Pb, though seldom with some of them."}, "values": {"volume_Å3_per_atom": 40.5, "density_g_per_cm3": 5.12, "formation_energy_eV_per_atom": -1.049, "band_gap_eV": 2.3, "least_direct_gap_eV": 2.33, "magnetic_order": "none"}, "structure": {"cell": {"a": 8.25, "b": 10.335, "c": 4.75}, "sites": [["Cs", "4g", 0.1064, 0.3323, 0], ["Hg", "2b", 0, 0, 0.5], ["Se", "4h", 0.2297, 0.5938, 0.5]], "relaxed_in": "r²SCAN+D3", "starting_structure": "a measured one from the Crystallography Open Database", "before_relaxation": {"space_group": "Pbam", "cell": {"a": 8.185, "b": 10.33, "c": 4.711}, "sites": [["Cs", "4g", 0.1078, 0.3331, 0], ["Hg", "2b", 0, 0, 0.5], ["Se", "4h", 0.2302, 0.5944, 0.5]]}}, "measured": ["Measured at 100 K: a = 8.185 Å, b = 10.330 Å and c = 4.711 Å (Donsbach and Dehnen, Inorganic Chemistry Frontiers, 2016; COD 4349600). The relaxed volume is 1.7% larger. In the measured cell, the relaxed fractional coordinates put every atom within 0.02 Å of its measured place."], "notes_on_the_results": {"notes": ["Relaxed Cs₂HgSe₂: space group Pbam, 10 atoms in the primitive cell, 40.50 Å³ per atom, 5.12 g/cm³", "Neighbours: Cs has 6 Se (2 at 3.68, 2 at 3.73 and 2 at 3.74 Å) [distorted CsSe₆ trigonal prism]. Hg has 2 Se at 2.43 Å (180° apart). Se has 1 Hg at 2.43 Å and 6 Cs (2 at 3.68, 2 at 3.73 and 2 at 3.74 Å). The shortest Cs–Cs distance is 3.89 Å.", "Formation energy: −1.049 eV per atom, from bcc Cs (space group Im-3m), solid Hg (space group R-3m) and trigonal Se (space group P3_121).", "Magnetism: no moments survive from a start with parallel spins.", "Band gap (r²SCAN+D3): 2.30 eV, indirect, from a point near k = (0.39, 0, 0) to Γ. At their nearest, the two edges' k-points lie 0.30 Å⁻¹ apart. The least direct gap is 2.33 eV, at Γ. Here k is in the reciprocal axes of the conventional cell."]}, "run_times": {"this_calculation": ["r²SCAN+D3 single point (10 atoms, 45 k-points, spin-polarised): 17 s on 4 vCPUs (AMD EPYC).", "r²SCAN+D3 relaxation (10 atoms, 45 k-points, 6 steps): 26 s on 4 vCPUs (AMD EPYC).", "r²SCAN+D3 relaxation (10 atoms, 96 k-points, 2 steps): 9 s on 16 vCPUs (Intel Xeon).", "r²SCAN+D3 single point with band energies (10 atoms, 45 k-points, bands at 52 k-points): 14 s on 16 vCPUs (Intel Xeon).", "r²SCAN+D3 single point with band energies, 2 runs (10 atoms, 45 k-points): 10 s (bands at 8 k-points) and 11 s (bands at 21 k-points) on 4 vCPUs (AMD EPYC).", "s-dftd3, D3 dispersion energies at several volumes (10 atoms): 1 s on 4 vCPUs (AMD EPYC).", "Together these used 10 vCPU-minutes."]}}